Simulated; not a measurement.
{"formula": "TaNb2B4", "space_group": "Immm", "property": "surface energy and work function", "of": {"face": "(0 1 1)", "termination": "half a plane of Ta, with Nb at 0.59 Å beneath it as cut"}, "method": {"name": "r²SCAN on a slab", "program": "dft", "known_error": "In our r²SCAN tests, work functions were 0.2 eV too low on average and up to 0.7 (37 faces of 16 crystals), and five elements' mean surface energies within 21% of measurement; compounds' are untested."}, "notes": ["The surface stress is rough: in our test on one face of a metal, it went from 0.8 to 1.9 N/m with the mesh and the thickness.", "The cut leaves half of one plane on each side, and a face that ends in a whole plane can have very different values.", "The cut breaks 26.4 Nb–B (2.37 to 2.40 Å), 26.4 Ta–B (2.45 to 2.48 Å), 17.6 Nb–Nb (2.92 to 3.29 Å), 8.8 Ta–Nb (3.04 Å) and 4.4 Ta–Ta (3.29 Å) bonds per nm², for the two new faces together.", "The slab is bare and stoichiometric. A learned potential (PET-OMat) chose its cut and starting positions, from which r²SCAN relaxed it. A reconstruction may have been missed, and no other thickness was tried.", "The values leave out spin–orbit coupling."], "structure": {"cell": {"a": 3.141, "b": 3.292, "c": 14.081}, "sites": [["Ta", "2a", 0, 0, 0], ["Nb", "4j", 0.5, 0, 0.1849], ["B", "4i", 0, 0, 0.436], ["B", "4j", 0.5, 0, 0.3683]], "relaxed_in": "r²SCAN", "starting_structure": "a calculated one from the Open Quantum Materials Database", "slab": {"atoms": 56, "thickness_A": 12.8, "surface_cell": {"a": 3.14, "b": 14.46, "gamma": 90.0}}}, "values": {"surface_energy_J_per_m2": 3.85, "work_function_eV": 3.81, "tensile_surface_stress_averaged_over_directions_N_per_m": 3.5, "outer_atoms_move_out_from_slab_middle_A": {"Ta": -0.21}}, "ground_state": {"method": "r²SCAN", "program": "dft", "energy_above_hull_meV_per_atom": 15, "magnetic_order": "none"}, "notes_on_the_results": {"notes": ["Another cut of this face gives 3.84 J/m², as the mean of its two sides.", "Another cut of this face gives 3.67 J/m², as the mean of its two sides."]}, "run_times": {"this_property": ["The learned potential PET-OMat, first guess at the structure, which DFT may not use (7 atoms): 7 s on 4 vCPUs (Intel Xeon).", "The learned potential PET-OMat, screening and relaxations of candidate slabs, 3 runs (at most 112 atoms): from 36 s (1 face) to 2.5 min (14 faces) on 16 vCPUs (AMD EPYC), summing to 4.0 min.", "r²SCAN relaxation in a fixed cell (14 atoms, 132 k-points, cell with vacuum, 5 steps): 18 s on 4 vCPUs (AMD EPYC 9R45).", "r²SCAN single point, 2 runs: 75 s (14 atoms, 306 k-points, cell with vacuum) and 2.5 min (7 atoms, 3,060 k-points) on 4 vCPUs (AMD EPYC 7R43).", "r²SCAN relaxation in a fixed cell, 4 runs (cell with vacuum): from 13 s (28 atoms, 55 k-points, 5 steps) to 76 s (56 atoms, 36 k-points, 8 steps) on 16 vCPUs, summing to 3.8 min.", "r²SCAN single point, 7 runs: from 24 s (7 atoms, 3,024 k-points) to 79 s (56 atoms, 72 k-points, cell with vacuum) on 16 vCPUs (Intel Xeon), summing to 6.3 min.", "Together these used 4.0 vCPU-hours.", "These runs were for 5 cuts of its faces together."]}}